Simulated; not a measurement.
{"formula": "CaVO3", "space_group": "P-1", "property": "pair of antisites", "of": {"defect": "Ca and V on each other's sites", "charge": 0}, "method": {"name": "r²SCAN+U (U = 1 eV on V) supercell, relaxed in a fixed cell", "program": "dft", "known_error": "It wasn't checked against measurement; in our tests larger cells changed it by up to 0.52 eV, and may change it by more where the two atoms aren't neighbours or leave their sites."}, "notes": ["Only the neutral defect was calculated, though in a crystal with a gap a charged one may cost less.", "An element's sites are numbered in the order in which the structure lists them.", "The remaining notes are on the crystal's structure and ground state.", "r²SCAN+U can choose the wrong magnetic order, or give one to a crystal that really has none.", "A U can give moments to a compound with one d electron that really has none, as it does the metal SrVO₃, and VO₂, whose ions really pair."], "caution": "Some of these results are doubtful; see the notes after them.", "structure": {"cell": {"a": 5.226, "b": 5.306, "c": 5.38, "alpha": 119.33, "beta": 119.14, "gamma": 90.13}, "sites": [["Ca", "2i", 0.2472, 0.7602, 0.5033], ["V", "1a", 0, 0, 0], ["V", "1e", 0.5, 0.5, 0], ["O", "2i", 0.2311, 0.2106, 0.4999], ["O", "2i", 0.2317, 0.3303, 0.048], ["O", "2i", 0.2857, 0.7992, 0.9842]], "relaxed_in": "r²SCAN+U (U = 1 eV on V)", "starting_structure": "a calculated one from the Alexandria database"}, "values": {"energy_to_exchange_two_nearby_atoms_eV": null}, "ground_state": {"method": "r²SCAN+U", "program": "dft", "energy_above_hull_meV_per_atom": 11, "magnetic_order": "antiferromagnetic"}, "notes_on_the_results": {"notes": ["Those differ slightly, which adds to the error of any difference between the runs, and can by itself fail a check.", "Its energy isn't settled. The crystal itself has a lower form, into which the defect lets it relax. With both atoms back on their own sites, the supercell of 80 atoms relaxes to 5 meV per atom under the crystal, or 0.43 eV in all. There O has moved furthest, by 0.33 Å, and to within 0.1 Å the space group is P1. It changes the moments of atoms over 5.2 Å away by up to 0.5 μB, so the supercell has left the crystal's magnetic state. It changes how the orbitals are filled over 5.2 Å away, so the supercell has left the crystal's state. In a supercell of 80 atoms that repeats every 10.5 Å, the calculation gave 3.24 eV for the exchange of Ca–V2 (3.31 Å). That is after 0.08 eV was taken off, by an estimate, for electrons or holes that crowd the bands. The swap is set against the supercell relaxed without it, which lies 0.43 eV under the undistorted crystal. The cell's net moment changed by 2.00 μB. A lone swap's energy in this crystal may be very different, so nothing here counts as a value. A learned potential (PET-OMat) finds the crystal itself ready to distort, as DFT does, so DFT started from the undistorted crystal. Other minima weren't looked for, and one may be lower.", "The remaining notes are on the crystal's structure and ground state.", "The crystal lies 11 meV per atom above another structure of this formula, one from the Materials Project in space group P2_1/c."]}, "run_times": {"this_property": ["The learned potential PET-OMat, relaxations of a supercell with an antisite pair (80 atoms, 6 defect positions): 2.5 min on 16 vCPUs (AMD EPYC).", "r²SCAN+U relaxation in a fixed cell, 10 runs (80 atoms, 3×3×3 k-mesh, spin-polarised): from 8.0 min (7 steps) to 32 min (31 steps) on 16 vCPUs (AMD EPYC), summing to 3.0 h.", "r²SCAN+U single point, 9 runs (spin-polarised): from 17 s (20 atoms, 108 k-points) to 5.0 min (80 atoms, 48 k-points) on 16 vCPUs (AMD EPYC), summing to 28 min.", "r²SCAN+U single point, 5 runs (80 atoms, spin-polarised): from 14 min (3×3×3 k-mesh) to 34 min (48 k-points) on 16 vCPUs (AMD EPYC), summing to 92 min.", "Together these used 81 vCPU-hours.", "Its runs, timed or not, include those on the perfect crystal."]}}